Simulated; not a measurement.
{"film": "Ir", "face": "Ir(100)", "precursor": "Ir(CH2CHCHCH2)Cp", "co_reactants": ["O2"], "abbreviations": {"CpH": "cyclopentadiene, C5H6", "Cp": "cyclopentadienyl, C5H5"}, "about": "A calculated cycle of thermal atomic layer deposition (ALD), in growth on one face of the film itself, so it says nothing of nucleation on another material. Its values are calculated, and use a measurement only where they say so. The precursor and the process may never have been tried, and volatility wasn't calculated. * marks an adsorbed species, (g) a gas and (s) a solid. Formulas show which atoms are joined, and no multiple bonds.", "caveat": "In rev-vdW-DF2's tests of this slab with Cl, CO and an adatom, a finer k-mesh than the energies' moved an energy of adsorption by up to 0.009 eV (0.5%), a wider cell (where the site was the same) by 0.02 eV (0.9%), and more held layers by 0.06 eV (3.3%), where the percentages are of those energies' mean size. This face is as it was cut. A real clean Ir(100) takes on a denser, nearly hexagonal top layer, which many adsorbates undo, and which wasn't calculated.", "series": ["Thermal ALD on Ir(100) with O2, in which the metal's precursor changes", "Thermal ALD on Ir(100) from Ir(CH2CHCHCH2)Cp, in which the co-reactant changes", "Thermal ALD from Ir(CH2CHCHCH2)Cp and O2, in which the film or its face changes"], "conditions": "Ir(CH2CHCHCH2)Cp at 10 Pa for 2 s, then O2 at 100 Pa for 10 s, each followed by 5 s in vacuum.", "method": {"slab": "The slab was cut from the crystal at rev-vdW-DF2's lattice (a = 3.859 Å), and is 7.7 Å thick, with its lowest 60% of atoms held. In rev-vdW-DF2 its surface energy is 22% above that of the lowest face that was tried, (111).", "dft": "Plane-wave PAW DFT in our DFT code. Each adsorbed fragment and each step was calculated alone on a slab about 11 to 14 Å wide. Learned potentials proposed poses and paths, and rev-vdW-DF2 gave the structures and the adsorbates' harmonic vibrations. r²SCAN+rVV10, optB88-vdW and RPBE are single points on those. optB88-vdW is close kin to rev-vdW-DF2, so their agreement shows little. RPBE has no dispersion, and can leave a molecule unbound on those structures, which acts as a false barrier to its landing, so its kinetics means little for bulky precursors.", "network": "The steps were listed by rule: the loss of each ligand, the scissions of small fragments, chosen transfers of H and of ligands, and the ways to volatile products. A step outside that list may be faster. A metal complex or silane that any of our cycles doses is taken only in the pose in which it lands, even where a step makes it on the face. Some have a form that is lower by 0.2 to about 2 eV, so such a step can be far too slow. A larger ligand breaks down only by the one or two routes that a rough search with the learned potential PET-MAD found easiest, and takes H in one order. That choice matters: for one Ru precursor, adding other cycles' carbon fragments cut the growth 7 to 600 times, and the precursor's own deposition thousands of times.", "rates": "Harmonic transition-state theory, on the adsorbates' own modes less a saddle's lowest, with those under 50 cm⁻¹ raised to that, and ideal gases with their full entropy. There's no tunnelling, and equivalent paths count once. Diffusion and a molecule's landing in its adsorbed state are assumed to have no barrier. An atom joins or leaves a solid, with no barrier, as a bare adatom. On a flat face a lone one usually lies well above the solid, so the last ligand may leave more easily at a real step or island. A metal atom can also do so with one of the face's O, as at a kink, and in a further run with one halogen. Either can give etching, which may or may not be real. Where DFT's layers of a compound film's own elements, or of Al or Zn, gather into islands, atoms also pass straight between those and the solids, which can speed etching as well as growth, though a step's values are a lone adatom's. Other atoms first have to leave theirs.", "simulation": "Our own mean-field rate equations, with 15 sites a nm² and nothing fitted to measurements, ran from the clean face for up to 100 cycles. Residues can go on building up for thousands, so even a growth that isn't marked as still changing may later fall, or stop. By-products never return, one with a metal, Si or B but no C or H leaves no faster than its vapour pressure in that functional allows (where it isn't also a reactant, and the calculated solids and 100 Pa of O2 can make it up; RPBE's is often many powers of ten above the others', and can give false etching), and the face keeps its structure. In a cycle, residues stay on top and block the face, and a solid that their chemical potentials favour is only noted. The precursor was also run by itself, on the steps that all its cycles on this face share, and once more with its metal's carbides, nitrides, oxides and phosphides free to grow and one atomic layer of the film within reach. Any carbon of its own can also become graphite, with no barrier, in a third such run, and in no other. In those three its own O, and its N except on a nitride, are crowded as its other fragments are. No other solid has a surface of its own, so the model can miss the growth of an oxide that ends a real window. The cycles ended sooner only where they repeated exactly, or were very slow to integrate. Any others are marked as still changing if their deposit varied by over 5% plus 0.005 atoms a nm² in the last 30, unless they swing. A swing's mean can depend on the time steps. Bare foreign adatoms that are under 1e-20 a site name no solid, unless the face also holds islands of them, or bare carbon chains.", "crowding": "A fragment's binding weakens as in DFT's layers of it, or of one with the same two or more atoms other than H, and steeply beyond the densest, which a small cell can make too sharp for a large ligand. Any other, and NH3, is raised by the layer's spreading pressure times its van der Waals footprint, and if it's volatile by at most its binding. Any attraction in DFT's layers is left out, unless single atoms gather into islands. A gas with a calculated vapour pressure counts as volatile above 1e-4 Pa, a sharp switch that can itself start or stop the growth. Only this cycle's own layers lend their curves, so another cycle on this face may crowd the same fragment differently. A molecule that may lie on top of the layer takes almost no room, so one that evaporates slowly can pile up past a layer. A metal complex's saddle is raised as its reactants are, and any other by the mean of its two sides. There are no hydrogen bonds between unlike species, so NH3 and H2O are hindered too much. In 5678 of our rev-vdW-DF2 calculations of a fragment or a saddle in a layer of another, made after this rule was chosen, the mean rise was 0.52 eV, and 0.80 eV by this rule, whose mean error was 0.50 eV (77% of the rises' mean size). 40% of those layers were of O, CO, Cl or F, and 75% on pure metals. A full layer can jam, since a step's products need their whole size in it, which can give a false lack of growth. Growth can be very sensitive to those sizes: making one residue 7% smaller cut one cycle's a hundredfold, and giving fragments that differ only in H their own sizes, in place of one, moved some onsets by over 200 K, in several functionals alike. The model also assumes that H crowds only H, that bare metal atoms crowd only each other, that a co-reactant's own O, N, halogen, Si, B, Al or Zn species crowd only each other (but for O beside a halide or oxide precursor), and that all the rest crowd each other. In DFT's layers those groups do crowd each other. The assumption stands in for a real layer's defects and for reactions on top of it, so the groups' amounts can add up to more than a real face holds. One further run has a single group. Where a layer was calculated in two cells, and its lone fragment binds more strongly in the wider one than in the narrower, that gain is left out, as is any smaller repulsion."}, "checks_against_measurements": ["This model missed our pass mark against published processes (70% of each outcome right, and temperatures within 50 K, better than guessing their median and 75% in order). So did an earlier version, whose cases guided its changes. It ran at its own doses, on flat faces, and is fitted to no case, but wasn't built blind to any. Growth counted, self-limited or not, at any temperature that the paper tried, unless one foreign solid stayed favoured. The figures are rev-vdW-DF2's. Its new cases are too few for a pass. Of 6 processes that grew the metal, it grew it in 3, but all of those are just old cases with one more dose. In 6 that grew an oxide or a nitride, it grew no metal, but nothing else either. For 7 precursors, its temperatures of decomposition were a mean 219 K from the published ones (42% of the absolute temperature; +162 K with its sign), or 120 K (23%; +40 K) if their carbon can become graphite, against 85 K for guessing their median. Many of the published ones are only upper bounds, and one is disputed. On the old cases, which are no test of the changes, it grew the metal in 19 of the 24 that did (RPBE in 4, and rev-vdW-DF2 in 2 if every adsorbate crowds every other), and wrongly in 3 of the 11 that didn't. It was off by 78 K (16%; +58 K) in 18 lowest reported temperatures of growth, against 47 K for guessing, and by 267 K (50%; +255 K) in 8 of decomposition, or 126 K (24%; +37 K) with graphite, against 86 K. Temperatures outside 50 to 650 °C count as those ends, and without graphite 9 of the 15 precursors didn't decompose below 650 °C. Most of the processes that grew the metal burn the ligands of Ru, Rh or Ir, and none confirms the model's growth from a chloride, or of a silicide or an aluminide.", "The model also missed our pass mark on published processes for Co, Cu, Ni, Pt, W and four nitrides, with no silicide or aluminide among them. They were listed beforehand, but the model was then changed after runs on closely related cycles, and a few weren't calculated. In rev-vdW-DF2 it grew the metal in 13 of 15 that did (7 if every adsorbate crowds every other, and 4 in RPBE), though two of those were only a Cu precursor's own decomposition. The count stayed at 13 until more of nitrogen's steps were added, which made it 14, but that came after these results had been seen, so the gain is no test. It grew the metal in just 2 of 12 more that had been set aside as poorer tests. It grew a conducting nitride in 2 of 10 that did, and only from 450 °C. Of 28 that gave an oxide, another nitride or nothing, it wrongly grew the conductor in 11 (4 with that crowding), and nothing in 14. With O₂ or O₃ as the only co-reactant, all 12 processes of Co, Cu, Ni and W really gave oxides, but it gave the metal in 7. It was off by a mean 122 K (23% of the absolute temperature; +89 K with its sign) in 11 lowest reported temperatures of growth, most of all on the nitrides, against 79 K for guessing their median. In 11 temperatures of decomposition, many only bounds and none on Cu or Ni, it was off by 264 K (51%; +264 K), or 135 K (26%; +84 K) with graphite, against 66 K. Those figures count as 650 °C the 2 that didn't grow below that, and the 7 that didn't decompose (1 with graphite).", "Against the tabulated enthalpies of 26 whole reactions of 12 precursors (halides, carbonyls and RuO₄), for each molecule of precursor, the mean absolute error was 1.57 eV (47% of the mean size) in rev-vdW-DF2, 1.59 (47%) in r²SCAN+rVV10, 1.94 (57%) in optB88-vdW and 1.76 (52%) in RPBE. Every one was too far uphill in every method, so the methods' spread doesn't show this error. VASP repeated three of them in all but RPBE, and was a further 0.05 to 0.36 eV uphill (2% to 13% of the error). In rev-vdW-DF2, 93 differences between them of over 0.3 eV (5.1 on average) were 15% off, and 95% had the right sign. So rev-vdW-DF2 missed our pass mark (0.5 eV and 15%). For 3 that burn two precursors' ligands, the mean absolute error was 5.53 eV (8.9% of the mean size) in rev-vdW-DF2, 4.46 (7.1%) in r²SCAN+rVV10, 5.67 (9.1%) in optB88-vdW and 4.88 (7.8%) in RPBE. So rev-vdW-DF2 missed our pass mark (the same).", "Against 15 barriers of small molecules on Ru, Rh, Ir and NiAl, derived from measurements (three are those of functionals that match molecular beams, one of them RPBE), the mean absolute error was 0.41 eV (46% of the mean size) in rev-vdW-DF2, 0.50 (55%) in r²SCAN+rVV10, 0.35 (39%) in optB88-vdW and 0.16 (18%) in RPBE. On average rev-vdW-DF2 put the 7 from the gas 0.56 eV (77%) too low, the 5 splittings on the surface 0.29 eV (31%) too low and the 3 recombinations 0.28 eV (22%) too high. In rev-vdW-DF2, 29 differences between them of over 0.2 eV (0.87 on average) were 58% off, and 86% had the right sign. So rev-vdW-DF2 missed our pass mark (0.2 eV and 25%, with differences under 50% off and 85% right in sign). RPBE met it. Trends between faces are barely tested. No measured case had a halogen, a precursor or a large ligand, or was on Mo or a silicide.", "Against 9 binding energies of H, O and small molecules on Ru, Rh and Ir, derived from measurements, the mean absolute error was 0.33 eV (29% of the mean size) in rev-vdW-DF2, 0.49 (43%) in r²SCAN+rVV10, 0.33 (29%) in optB88-vdW and 0.29 (25%) in RPBE. In rev-vdW-DF2, all of them were too strong. RPBE's error is mostly that of NH₃ and two alkanes, which it binds too weakly or not at all. In rev-vdW-DF2, 7 differences between them of over 0.2 eV (0.61 on average) were 25% off, and 100% had the right sign. So rev-vdW-DF2 missed our pass mark (0.2 eV and 25%, with differences under 50% off and 85% right in sign). Trends between faces are barely tested. No measured case had a halogen, a precursor or a large ligand, or was on Mo or a compound."], "this_network": {"fragments": 107, "steps": {"with a saddle": 179, "with no saddle on their lowest proposed path": 4, "with an estimated top": 7, "dropped, since a fragment of theirs falls apart by itself": 1, "left out for want of a value": 2}, "layers": 13, "left_out": ["Ir(CH2CHCHCH2)(Cp)* + O* → Ir(Cp)* + CH2CHCH(CH2)O*", "C2H5* → CH3* + CH2*"]}, "how_steps_are_given": "Each functional's list is the reaction energy and the barrier (electronic, in eV), and log10 of the rate constant per second at 200, 300 and 400 °C. All are for the bare face, and count from reactants that lie apart, so crowding changes them. A rate is the constant times each reactant's coverage, and a landing's is for one site at its dose's pressure. The bonds and the prefactor are rev-vdW-DF2's, and the prefactor goes with the electronic barrier at 300 °C. The lists of fastest steps rank only scissions, chosen transfers and desorption, and not additions or most other reverse steps, which may be faster.", "cycle": {"simulation": "rev-vdW-DF2's at 250 °C", "outcome": "self-limited growth", "its last cycle's balance for each Ir atom, to two figures, without traces but with side reactions, which an endless supply of gas can make huge": "Ir(CH2CHCHCH2)Cp(g) + 11 O2(g) → Ir(s) + 8.4 CO2(g) + 0.61 CO(g) + 0.95 H2(g) + 4.5 H2O(g)", "route": "One closed route along that cycle's net flows, for one unit of Ir. Others run beside it, so its net reaction needn't be the balance.", "net": {"reaction": "Ir(CH2CHCHCH2)Cp(g) + 47/4 O2(g) → Ir(s) + 9 CO2(g) + 11/2 H2O(g)", "electronic energy, and free energy at 200, 300 and 400 °C with each gas at 1 bar, in eV": {"rev-vdW-DF2": [-50.55, -51.13, -51.33, -51.53], "r²SCAN+rVV10": [-50.1, -50.68, -50.88, -51.08], "optB88-vdW": [-50.6, -51.18, -51.38, -51.58], "RPBE": [-49.53, -50.11, -50.3, -50.51]}, "agreement": "The functionals agree on the sign at 300 °C, where they differ by up to 1.08 eV, or 2% of its mean size.", "by_other_methods": {"about": "Enthalpy at 298 K, partly from measurement. The gases and the solid's free atoms are in each method, in Gaussians, with rev-vdW-DF2's vibrations. The atoms condense by their elements' measured enthalpies of sublimation (CRC Handbook, 2000), and a compound forms from its elements in rev-vdW-DF2. It has no spin–orbit coupling, whose lowering of a heavy atom would put deposition further downhill. No rate or simulation uses it. Against the tabulated enthalpies of 12 reductions of gaseous halides and oxides by H₂, the mean absolute error was 0.46 eV (20% of the mean size) in ωB97M-V, 0.55 (23%) in ωB97M(2) and 0.35 (15%) in CCSD(T). So ωB97M-V missed our pass mark (0.5 eV and 15%). On the 26 reactions by which the slabs' methods were checked, the mean absolute error was 0.72 eV (21% of the mean size) in ωB97M-V, 0.85 (25%) in ωB97M(2) and 0.32 (9.4%) in CCSD(T). On the 3 that burn ligands, the mean absolute error was 1.68 eV (2.7% of the mean size) in ωB97M-V, 1.68 (2.7%) in ωB97M(2) and 0.32 (2.1%) in CCSD(T) (on the 1 that gave a value). No scored case had Rh or Ir.", "enthalpy_at_25_°C_eV": {"CCSD(T)": -52.85, "ωB97M-V": -52.11, "ωB97M(2)": -51.62}}}, "doses": [{"dose": "Ir(CH2CHCHCH2)Cp", "sum": "Ir(CH2CHCHCH2)Cp(g) + 10 O* → Ir(s) + CHCCHC* + 3 CO2(g) + 4 H2O(g) + CHC*", "steps": [{"step": "Ir(CH2CHCHCH2)Cp(g) → Ir(CH2CHCHCH2)(Cp)*", "rev-vdW-DF2": [-1.49, 0.0, 3.7, 3.6, 3.6], "r²SCAN+rVV10": [-1.89, 0.0, 3.7, 3.6, 3.6], "optB88-vdW": [-1.43, 0.0, 3.7, 3.6, 3.6], "RPBE": [0.16, 0.16, -2.3, -1.9, -1.6]}, {"step": "Ir(CH2CHCHCH2)(Cp)* + O* → Ir(cyclo[CCHCHCHCH])(CH2CHCHCH2)* + OH*", "rev-vdW-DF2": [-4.28, 0.15, 12.0, 12.0, 12.1], "r²SCAN+rVV10": [-4.62, 0.14, 12.1, 12.1, 12.1], "optB88-vdW": [-4.16, 0.17, 11.8, 11.9, 11.9], "RPBE": [-3.4, 0.36, 9.7, 10.1, 10.5], "bonds_at_the_saddle": "C–H 1.36 Å, H–O 1.45 Å", "log10_prefactor": 13.3}, {"step": "Ir(cyclo[CCHCHCHCH])(CH2CHCHCH2)* → Ir(CH2CHCHCH2)* + cyclo[CCHCHCHCH]*", "rev-vdW-DF2": [0.39, 0.73, 5.3, 6.5, 7.5], "r²SCAN+rVV10": [0.4, 0.78, 4.7, 6.1, 7.1], "optB88-vdW": [0.34, 0.72, 5.4, 6.7, 7.6], "RPBE": [0.31, 0.85, 4.0, 5.5, 6.6], "bonds_at_the_saddle": "Ir–C 2.86 Å", "log10_prefactor": 13.0}, {"step": "Ir(CH2CHCHCH2)* → Ir(CH2CHCHCH)* + H*", "rev-vdW-DF2": [-0.11, 0.45, 9.5, 10.1, 10.5], "r²SCAN+rVV10": [-0.2, 0.38, 10.3, 10.8, 11.1], "optB88-vdW": [-0.02, 0.54, 8.6, 9.3, 9.9], "RPBE": [0.03, 0.65, 7.4, 8.4, 9.1], "bonds_at_the_saddle": "C–H 1.49 Å", "log10_prefactor": 14.1}, {"step": "cyclo[CCHCHCHCH]* → cyclo[CCCHCHCH]* + H*", "rev-vdW-DF2": [-0.08, 0.54, 8.5, 9.3, 9.9], "r²SCAN+rVV10": [-0.18, 0.5, 8.9, 9.7, 10.2], "optB88-vdW": [-0.03, 0.6, 7.8, 8.8, 9.4], "RPBE": [-0.08, 0.54, 8.4, 9.3, 9.9], "bonds_at_the_saddle": "C–H 1.51 Å", "log10_prefactor": 14.1}, {"step": "Ir(CH2CHCHCH)* → Ir* + CH2CHCHCH*", "rev-vdW-DF2": [-0.21, 0.71, 5.4, 6.8, 7.7], "r²SCAN+rVV10": [-0.21, 0.74, 5.1, 6.5, 7.5], "optB88-vdW": [-0.25, 0.69, 5.7, 7.0, 7.9], "RPBE": [-0.1, 0.86, 3.9, 5.5, 6.6], "bonds_at_the_saddle": "Ir–C 2.57 Å", "log10_prefactor": 13.1}, {"step": "cyclo[CCCHCHCH]* → CCHCHCHC*", "rev-vdW-DF2": [-0.36, 0.94, 4.6, 6.3, 7.5], "r²SCAN+rVV10": [-0.5, 1.04, 3.5, 5.4, 6.8], "optB88-vdW": [0.83, 5.8, 7.3, 8.3], "RPBE": [-0.27, 0.72, 6.9, 8.2, 9.1], "bonds_at_the_saddle": "C–C 2.06 Å", "log10_prefactor": 14.5}, {"step": "CH2CHCHCH* → CH2CHCCH* + H*", "rev-vdW-DF2": [-0.34, 0.36, 10.6, 11.0, 11.3], "r²SCAN+rVV10": [-0.43, 10.9, 11.3, 11.6], "optB88-vdW": [-0.25, 0.46, 9.5, 10.2, 10.6], "RPBE": [-0.26, 0.43, 9.9, 10.4, 10.8], "bonds_at_the_saddle": "C–H 1.41 Å", "log10_prefactor": 14.2}, {"step": "CH2CHCCH* → CHCHCCH* + H*", "rev-vdW-DF2": [-0.31, 0.3, 11.1, 11.4, 11.7], "r²SCAN+rVV10": [-0.42, 11.6, 11.9, 12.1], "optB88-vdW": [-0.23, 0.38, 10.2, 10.7, 11.1], "RPBE": [-0.21, 0.38, 10.1, 10.7, 11.0], "bonds_at_the_saddle": "C–H 1.54 Å", "log10_prefactor": 14.0}, {"step": "CHCHCCH* → CHCCHC* + H*", "rev-vdW-DF2": [0.17, 0.84, 5.4, 6.8, 7.7], "r²SCAN+rVV10": [0.09, 0.83, 5.6, 6.9, 7.9], "optB88-vdW": [0.9, 4.7, 6.2, 7.3], "RPBE": [0.21, 0.87, 5.0, 6.5, 7.5], "bonds_at_the_saddle": "C–H 1.49 Å", "log10_prefactor": 14.2}, {"step": "Ir* → Ir(s)", "reaction_energy_eV": {"rev-vdW-DF2": -0.85, "r²SCAN+rVV10": -0.91, "optB88-vdW": -0.74, "RPBE": -0.7}}, {"step": "CCHCHCHC* + O* → CCHCHCHCO*", "rev-vdW-DF2": [0.07, 0.72, 5.4, 6.8, 7.7], "r²SCAN+rVV10": [0.91, 3.5, 5.2, 6.4], "optB88-vdW": [0.09, 0.67, 6.0, 7.3, 8.1], "RPBE": [-0.14, 0.57, 7.1, 8.1, 8.9], "bonds_at_the_saddle": "C–O 1.99 Å", "log10_prefactor": 13.1}, {"step": "CCHCHCHCO* → CHCHCHC* + CO*", "rev-vdW-DF2": [-1.02, 0.25, 10.4, 10.9, 11.2], "r²SCAN+rVV10": [-1.19, 0.16, 11.4, 11.7, 11.9], "optB88-vdW": [-1.02, 0.27, 10.2, 10.7, 11.1], "RPBE": [-1.16, 0.19, 11.0, 11.3, 11.6], "bonds_at_the_saddle": "C–C 1.71 Å", "log10_prefactor": 13.1}, {"step": "CHCHCHC* → CCHCHC* + H*", "rev-vdW-DF2": [-0.2, 0.56, 8.5, 9.4, 10.0], "r²SCAN+rVV10": [0.51, 9.0, 9.8, 10.4], "optB88-vdW": [-0.15, 0.61, 8.0, 8.9, 9.6], "RPBE": [-0.16, 0.59, 8.1, 9.1, 9.7], "bonds_at_the_saddle": "C–H 1.42 Å", "log10_prefactor": 14.3}, {"step": "CCHCHC* + O* → CCHCHCO*", "rev-vdW-DF2": [-0.09, 1.01, 1.8, 3.6, 4.9], "r²SCAN+rVV10": [0.03, 1.08, 1.0, 3.0, 4.4], "optB88-vdW": [-0.21, 0.92, 2.7, 4.4, 5.6], "RPBE": [-0.31, 1.05, 1.4, 3.3, 4.7], "bonds_at_the_saddle": "C–O 2.13 Å", "log10_prefactor": 12.5}, {"step": "CCHCHCO* → CHCHC* + CO*", "rev-vdW-DF2": [-0.69, 0.79, 5.3, 6.8, 7.8], "r²SCAN+rVV10": [-0.83, 0.75, 5.7, 7.1, 8.0], "optB88-vdW": [-0.7, 0.82, 5.0, 6.5, 7.5], "RPBE": [-0.8, 0.77, 5.5, 6.9, 7.9], "bonds_at_the_saddle": "C–C 1.65 Å", "log10_prefactor": 13.7}, {"step": "CHCHC* + O* → CHCHCO*", "rev-vdW-DF2": [-0.12, 0.76, 4.9, 6.2, 7.2], "r²SCAN+rVV10": [-0.05, 0.88, 3.6, 5.2, 6.3], "optB88-vdW": [-0.09, 0.78, 4.6, 6.0, 7.0], "RPBE": [-0.29, 0.82, 4.2, 5.7, 6.8], "bonds_at_the_saddle": "C–O 2.00 Å", "log10_prefactor": 12.9}, {"step": "CHCHCO* → C2H2* + CO*", "rev-vdW-DF2": [-1.49, 0.05, 12.3, 12.4, 12.5], "r²SCAN+rVV10": [-1.59, 0.04, 12.5, 12.6, 12.6], "optB88-vdW": [-1.53, 0.07, 12.2, 12.3, 12.3], "RPBE": [-1.63, 0.05, 12.3, 12.4, 12.5], "bonds_at_the_saddle": "C–C 1.70 Å", "log10_prefactor": 12.9}, {"step": "C2H2* → CHC* + H*", "rev-vdW-DF2": [0.21, 0.94, 4.5, 6.1, 7.2], "r²SCAN+rVV10": [0.11, 0.92, 4.7, 6.2, 7.3], "optB88-vdW": [0.27, 1.0, 3.9, 5.6, 6.8], "RPBE": [0.26, 0.98, 4.1, 5.7, 6.9], "bonds_at_the_saddle": "C–H 1.47 Å", "log10_prefactor": 14.3}, {"step": "CO* + O* → CO2*", "times": "3", "rev-vdW-DF2": [0.86, 0.95, 2.3, 4.0, 5.2], "r²SCAN+rVV10": [0.84, 1.04, 1.4, 3.3, 4.6], "optB88-vdW": [0.95, 1.0, 1.4, 3.2, 4.5], "RPBE": [1.14, 1.14, -0.6, 1.6, 3.1], "bonds_at_the_saddle": "C–O 1.71 Å", "log10_prefactor": 12.4}, {"step": "CO2* → CO2(g)", "times": "3", "rev-vdW-DF2": [0.3, 0.3, 13.0, 13.1, 13.1], "r²SCAN+rVV10": [0.59, 0.59, 10.5, 11.6, 12.3], "optB88-vdW": [13.0, 13.1, 13.1], "RPBE": [-0.64, 0.0, 13.0, 13.1, 13.1], "log10_prefactor": 15.7}, {"step": "2 OH* → H2O* + O*", "times": "4", "rev-vdW-DF2": [0.47, 0.47, 9.8, 10.8, 11.4], "r²SCAN+rVV10": [0.59, 0.59, 8.5, 9.7, 10.6], "optB88-vdW": [0.47, 0.47, 9.8, 10.8, 11.3], "RPBE": [0.35, 0.35, 10.9, 11.2, 11.5], "bonds_at_the_saddle": "O–H 1.22 Å, H–O 1.22 Å", "log10_prefactor": 14.9}, {"step": "H2O* → H2O(g)", "times": "4", "rev-vdW-DF2": [0.56, 0.56, 9.5, 10.3, 10.9], "r²SCAN+rVV10": [0.72, 0.72, 7.8, 9.0, 9.7], "optB88-vdW": [0.56, 0.56, 9.5, 10.3, 10.9], "RPBE": [0.14, 0.14, 13.0, 13.1, 13.1], "log10_prefactor": 15.3}, {"step": "H* + O* → OH*", "times": "7", "rev-vdW-DF2": [-0.02, 0.82, 5.0, 6.5, 7.5], "r²SCAN+rVV10": [-0.02, 0.93, 3.8, 5.5, 6.7], "optB88-vdW": [-0.04, 0.86, 4.6, 6.1, 7.2], "RPBE": [-0.07, 0.84, 4.8, 6.2, 7.3], "bonds_at_the_saddle": "O–H 1.40 Å", "log10_prefactor": 13.6}]}, {"dose": "O2", "sum": "CHCCHC* + 47/4 O2(g) + CHC* → 6 CO2(g) + 3/2 H2O(g) + 10 O*", "steps": [{"step": "CHCCHC* → 2 CHC*", "rev-vdW-DF2": [-0.23, 1.36, -0.3, 2.1, 3.9], "r²SCAN+rVV10": [1.38, -0.5, 1.9, 3.7], "optB88-vdW": [-0.22, 1.4, -0.8, 1.7, 3.5], "RPBE": [-0.25, 1.36, -0.3, 2.1, 3.9], "bonds_at_the_saddle": "C–C 1.84 Å", "log10_prefactor": 14.1}, {"step": "O2(g) → O2*", "times": "47/4", "rev-vdW-DF2": [-2.0, 0.0, 5.2, 5.1, 5.1], "r²SCAN+rVV10": [-1.94, 0.0, 5.2, 5.1, 5.1], "optB88-vdW": [-2.02, 0.0, 5.2, 5.1, 5.1], "RPBE": [-1.32, 0.0, 5.2, 5.1, 5.1]}, {"step": "O2* → 2 O*, with no saddle by assumption", "times": "47/4", "note": "Many starts of O2* fell apart as they relaxed on the learned potential PET-MAD, so the simulation lets it split and rejoin with no saddle, beside any path that has one. DFT didn't test that.", "reaction_energy_eV": {"rev-vdW-DF2": -2.23, "r²SCAN+rVV10": -2.42, "optB88-vdW": -2.26, "RPBE": -2.06}}, {"step": "CHC* + O* → CHCO*", "times": "3", "rev-vdW-DF2": [0.01, 1.58, -3.9, -1.0, 1.1], "r²SCAN+rVV10": [0.12, 1.69, -5.1, -1.9, 0.3], "optB88-vdW": [-0.01, 1.53, -3.4, -0.5, 1.5], "RPBE": [-0.21, 1.57, -3.9, -0.9, 1.1], "bonds_at_the_saddle": "C–O 1.89 Å", "log10_prefactor": 12.9}, {"step": "CHCO* + O* → CHC(O)O*", "times": "3", "note": "Its lowest proposed path had no saddle. Any further barrier is the height of a pose on that path over the lowest one.", "rev-vdW-DF2": [-0.08, 0.49, 8.3, 9.3, 10.1], "r²SCAN+rVV10": [-0.13, 0.49, 8.3, 9.3, 10.1], "optB88-vdW": [-0.1, 0.43, 8.9, 9.8, 10.5], "RPBE": [-0.11, 0.45, 8.7, 9.7, 10.4], "log10_prefactor": 13.6}, {"step": "CHC(O)O* + O* → CC(O)O* + OH*", "times": "3", "rev-vdW-DF2": [0.2, 0.73, 6.4, 7.6, 8.4], "r²SCAN+rVV10": [0.21, 0.77, 6.0, 7.2, 8.0], "optB88-vdW": [0.29, 0.79, 5.8, 7.0, 7.9], "RPBE": [0.06, 0.81, 5.5, 6.8, 7.7], "bonds_at_the_saddle": "C–H 1.38 Å, H–O 1.26 Å", "log10_prefactor": 14.0}, {"step": "CC(O)O* → CO2* + C*", "times": "3", "rev-vdW-DF2": [-0.49, 0.61, 7.7, 8.8, 9.6], "r²SCAN+rVV10": [-0.72, 0.63, 7.5, 8.6, 9.4], "optB88-vdW": [-0.42, 0.59, 7.9, 8.9, 9.7], "RPBE": [-0.15, 0.55, 8.3, 9.3, 10.0], "bonds_at_the_saddle": "C–C 2.05 Å", "log10_prefactor": 14.1}, {"step": "2 OH* → H2O* + O*", "times": "3/2", "values": "as above"}, {"step": "H2O* → H2O(g)", "times": "3/2", "values": "as above"}, {"step": "C* + O* → CO*", "times": "3", "rev-vdW-DF2": [-0.7, 1.42, -2.4, 0.2, 2.1], "r²SCAN+rVV10": [-0.64, 1.54, -3.7, -0.9, 1.2], "optB88-vdW": [-0.81, 1.34, -1.6, 0.9, 2.7], "RPBE": [-1.04, 1.44, -2.6, 0.1, 2.0], "bonds_at_the_saddle": "C–O 2.00 Å", "log10_prefactor": 12.7}, {"step": "CO* + O* → CO2*", "times": "3", "values": "as above"}, {"step": "CO2* → CO2(g)", "times": "6", "values": "as above"}]}]}, "competing_reactions": {"fastest_steps_of_each_reactant_and_ligand": {"Ir(CH2CHCHCH2)(Cp)*": [{"step": "Ir(CH2CHCHCH2)(Cp)* + O* → Ir(cyclo[CCHCHCHCH])(CH2CHCHCH2)* + OH*", "values": "as above"}, {"step": "Ir(CH2CHCHCH2)(Cp)* → Ir(CH2CHCHCH2)* + (Cp)*", "note": "Its lowest proposed path had no saddle. Any further barrier is the height of a pose on that path over the lowest one.", "rev-vdW-DF2": [-4.43, 10.4, 10.9, 11.3], "r²SCAN+rVV10": [-4.71, 0.27, 10.1, 10.6, 11.0], "optB88-vdW": [-4.39, 10.4, 10.9, 11.3], "RPBE": [-3.63, 10.4, 10.9, 11.2], "log10_prefactor": 13.0}, {"step": "Ir(CH2CHCHCH2)(Cp)* + O* → Ir(CH2CHCHCH2)* + cyclo[CH(O)CHCHCHCH]*", "note": "Its top isn't a converged saddle, but is held where a learned potential's was.", "rev-vdW-DF2": [-3.67, 9.0, 9.5, 9.9], "r²SCAN+rVV10": [-3.96, 9.1, 9.6, 10.0], "optB88-vdW": [-3.62, 9.0, 9.5, 9.9], "RPBE": [-2.83, 0.36, 8.6, 9.2, 9.7], "log10_prefactor": 12.4}, {"step": "Ir(CH2CHCHCH2)(Cp)* → Ir(CH2CHCHCH2)Cp(g)", "rev-vdW-DF2": [1.49, 1.49, 1.4, 4.1, 6.0], "r²SCAN+rVV10": [1.89, 1.89, -2.8, 0.7, 3.1], "optB88-vdW": [1.43, 1.43, 2.1, 4.7, 6.5], "RPBE": [-0.16, 0.0, 13.0, 13.1, 13.1], "log10_prefactor": 17.2}], "O2*": [{"step": "O2* → 2 O*", "rev-vdW-DF2": [-2.23, 0.08, 12.4, 12.5, 12.6], "r²SCAN+rVV10": [-2.42, 0.14, 11.7, 11.9, 12.1], "optB88-vdW": [-2.26, 0.06, 12.6, 12.7, 12.8], "RPBE": [-2.06, 0.08, 12.3, 12.5, 12.6], "bonds_at_the_saddle": "O–O 1.61 Å", "log10_prefactor": 13.2}, {"step": "O2* → O2(g)", "rev-vdW-DF2": [2.0, 2.0, -4.0, -0.4, 2.1], "r²SCAN+rVV10": [1.94, 1.94, -3.5, 0.0, 2.5], "optB88-vdW": [2.02, 2.02, -4.3, -0.6, 1.9], "RPBE": [1.32, 1.32, 3.2, 5.5, 7.1], "log10_prefactor": 17.1}], "CH2CHCHCH2*": [{"step": "CH2CHCHCH2* → CH2CHCHCH* + H*", "rev-vdW-DF2": [-0.3, 0.37, 9.9, 10.4, 10.7], "r²SCAN+rVV10": [-0.4, 10.4, 10.8, 11.1], "optB88-vdW": [-0.2, 0.48, 8.8, 9.5, 10.0], "RPBE": [-0.17, 0.49, 8.6, 9.3, 9.8], "bonds_at_the_saddle": "C–H 1.49 Å", "log10_prefactor": 13.7}, {"step": "CH2CHCHCH2* + O* → CH2CHCHCH* + OH*", "rev-vdW-DF2": [0.95, 4.3, 5.7, 6.7], "r²SCAN+rVV10": [-0.42, 0.91, 4.7, 6.0, 7.0], "optB88-vdW": [1.1, 2.7, 4.4, 5.6], "RPBE": [1.12, 2.5, 4.2, 5.4], "bonds_at_the_saddle": "C–H 1.47 Å, H–O 1.14 Å", "log10_prefactor": 14.0}, {"step": "CH2CHCHCH2* → CH2CHCHCH2(g)", "rev-vdW-DF2": [3.05, 3.05, -13.5, -8.0, -4.1], "r²SCAN+rVV10": [3.48, 3.48, -18.0, -11.7, -7.3], "optB88-vdW": [2.94, 2.94, -12.3, -7.0, -3.2], "RPBE": [1.73, 1.73, 0.6, 3.6, 5.8], "log10_prefactor": 18.9}], "(Cp)*": [{"step": "(Cp)* → CHCHCHCHCH*", "rev-vdW-DF2": [0.34, 0.94, 3.0, 4.7, 5.9], "r²SCAN+rVV10": [0.29, 0.91, 3.4, 5.0, 6.2], "optB88-vdW": [0.36, 0.99, 2.5, 4.3, 5.6], "RPBE": [0.38, 0.98, 2.6, 4.4, 5.6], "bonds_at_the_saddle": "C–C 1.98 Å", "log10_prefactor": 13.0}, {"step": "(Cp)* + O* → cyclo[CCHCHCHCH]* + OH*", "rev-vdW-DF2": [0.54, 1.08, 1.6, 3.5, 4.8], "r²SCAN+rVV10": [0.5, 1.09, 1.6, 3.5, 4.8], "optB88-vdW": [0.56, 1.14, 1.0, 3.0, 4.4], "RPBE": [0.55, 1.15, 0.9, 2.9, 4.3], "bonds_at_the_saddle": "C–H 1.71 Å, H–O 1.05 Å", "log10_prefactor": 13.0}, {"step": "(Cp)* → cyclo[CCHCHCHCH]* + H*", "rev-vdW-DF2": [0.57, 1.29, 1.0, 3.2, 4.8], "r²SCAN+rVV10": [0.51, 1.31, 0.8, 3.0, 4.6], "optB88-vdW": [0.6, 1.32, 0.7, 2.9, 4.5], "RPBE": [0.62, 1.33, 0.7, 2.9, 4.5], "bonds_at_the_saddle": "C–H 1.62 Å", "log10_prefactor": 14.6}]}, "the_precursor_alone": {"about": "One dose and purge of the precursor on the clean face at 400 °C, in rev-vdW-DF2's simulation.", "gases_given_off_less_taken_up_per_nm2": {"H2(g)": 5.2, "Ir(CH2CHCHCH2)Cp(g)": -1.7, "C2H2(g)": 0.22}, "left_on_each_nm2": {"CHCHCCHC*": 2.2, "C*": 1.4, "CHC*": 0.48, "C2*": 0.3, "CCHCHCHC*": 0.087, "CHCCHC*": 0.057}, "doubt": "For its gases to leave at 400 °C, the model's crowding has to weaken their binding: C2H2's by at least 1.2 eV. On a real face they may stay, or react in another way.", "one_of_its_routes": "Ir(CH2CHCHCH2)Cp(g) → Ir(s) + CHCHCCHC* + 3 H2(g) + 2 CHC*", "steps": [{"step": "Ir(CH2CHCHCH2)Cp(g) → Ir(CH2CHCHCH2)(Cp)*", "values": "as above"}, {"step": "Ir(CH2CHCHCH2)(Cp)* → Ir(CH2CHCHCH2)* + (Cp)*", "values": "as above"}, {"step": "(Cp)* → CHCHCHCHCH*", "values": "as above"}, {"step": "Ir(CH2CHCHCH2)* → Ir(CH2CHCHCH)* + H*", "values": "as above"}, {"step": "Ir(CH2CHCHCH)* → Ir* + CH2CHCHCH*", "values": "as above"}, {"step": "CHCHCHCHCH* → CHCHCCHCH* + H*", "note": "Its lowest proposed path had no saddle. Any further barrier is the height of a pose on that path over the lowest one.", "rev-vdW-DF2": [-0.85, 0.0, 13.0, 13.1, 13.1], "r²SCAN+rVV10": [-1.06, 0.0, 13.0, 13.1, 13.1], "optB88-vdW": [-0.8, 0.0, 13.0, 13.1, 13.1], "RPBE": [-0.77, 0.0, 13.0, 13.1, 13.1], "log10_prefactor": 13.1}, {"step": "CHCHCCHCH* → CHCHCCHC* + H*", "rev-vdW-DF2": [0.44, 1.2, 1.8, 3.9, 5.3], "r²SCAN+rVV10": [0.37, 1.21, 1.7, 3.8, 5.2], "optB88-vdW": [0.48, 1.25, 1.3, 3.4, 4.9], "RPBE": [0.5, 1.24, 1.3, 3.4, 4.9], "bonds_at_the_saddle": "C–H 1.46 Å", "log10_prefactor": 14.4}, {"step": "CH2CHCHCH* → CH2CHCCH* + H*", "values": "as above"}, {"step": "CH2CHCCH* → CHCHCCH* + H*", "values": "as above"}, {"step": "CHCHCCH* → CHCCHC* + H*", "values": "as above"}, {"step": "CHCCHC* → 2 CHC*", "values": "as above"}, {"step": "2 H* → H2*, with no saddle by assumption", "times": "3", "note": "Many starts of H2* fell apart as they relaxed on the learned potential PET-MAD, so the simulation lets it split and rejoin with no saddle, beside any path that has one. DFT didn't test that.", "reaction_energy_eV": {"rev-vdW-DF2": 1.24, "r²SCAN+rVV10": 1.51, "optB88-vdW": 1.13, "RPBE": 1.04}}, {"step": "H2* → H2(g)", "times": "3", "rev-vdW-DF2": [0.05, 0.05, 11.7, 11.6, 11.6], "r²SCAN+rVV10": [0.07, 0.07, 11.5, 11.5, 11.4], "optB88-vdW": [0.06, 0.06, 11.5, 11.5, 11.5], "RPBE": [-0.03, 0.0, 12.6, 12.3, 12.2], "log10_prefactor": 12.1}, {"step": "Ir* → Ir(s)", "values": "as above"}]}, "by_thermodynamics": {"about": "Each reactant's most favourable overall reaction by itself or with the film, whatever its rate, among the calculated solids and this network's gases, by rev-vdW-DF2's free energy at 300 °C.", "Ir(CH2CHCHCH2)Cp": {"reaction": "Ir(CH2CHCHCH2)Cp(g) → Ir(s) + 25/4 C(s) + 11/4 CH4(g)", "electronic energy, and free energy at 200, 300 and 400 °C with each gas at 1 bar, in eV": {"rev-vdW-DF2": [-5.25, -6.23, -6.42, -6.59], "r²SCAN+rVV10": [-5.4, -6.39, -6.57, -6.75], "optB88-vdW": [-5.38, -6.36, -6.55, -6.72], "RPBE": [-4.21, -5.2, -5.38, -5.56]}, "agreement": "The functionals agree on the sign at 300 °C, where they differ by up to 1.19 eV, or 19% of its mean size."}, "O2": {"reaction": "Ir(s) + O2(g) → IrO2(s)", "electronic energy, and free energy at 200, 300 and 400 °C with each gas at 1 bar, in eV": {"rev-vdW-DF2": [-2.81, -1.81, -1.61, -1.41], "r²SCAN+rVV10": [-2.98, -1.98, -1.78, -1.58], "optB88-vdW": [-3.06, -2.06, -1.87, -1.67], "RPBE": [-1.8, -0.8, -0.61, -0.41]}, "agreement": "The functionals agree on the sign at 300 °C, where they differ by up to 1.26 eV, or 86% of its mean size."}}, "decomposition_in_the_gas": {"method": "Single points in Gaussian bases in our DFT code, on PBE0-D3(BJ) structures, for the single steps that a search with the learned potential OrbMol-v2 found likeliest. Saddles have transition-state theory's rates, and bonds that break without one a ceiling, from rejoining at every collision. The rates are for 10 Pa of the vapour in 100 Pa of N2, and are forward ones alone, so less is lost where the products rejoin. Surfaces, chains and routes of several steps aren't counted, and can be far faster. Against 5 measured rates of silanes' and aluminium alkyls' eliminations at high pressure, the rates were off by a mean factor of 18.1 in ωB97M-V, 19.8 in PBE0-D3(BJ) and 86.0 in r²SCAN-D4. As free-energy barriers, in ωB97M-V, 8 differences between them of over 0.2 eV (0.68 on average) were 29% off, and 100% had the right sign. So ωB97M-V missed our pass mark (tenfold, with differences under 50% off and 85% right in sign). No transition metal's rate was checked, nor the slowing at low pressure. These rates aren't in the simulation.", "Ir(CH2CHCHCH2)Cp": {"fastest_at_400_°C": "Ir(CH2CHCHCH2)Cp → IrCp + CH2CHCHCH2", "log10 of a ceiling on the calculated channels' forward rate per second at 200, 300 and 400 °C": {"ωB97M-V": [-28.4, -20.1, -14.1], "PBE0-D3(BJ)": [-26.9, -19.2, -13.7], "r²SCAN-D4": [-26.0, -18.4, -13.0], "ωB97M(2)": [-28.5, -20.4, -14.8], "CCSD(T)": [-28.2, -20.2, -14.5]}}, "O2": {"fastest_at_400_°C": "O2 → 2 O", "log10 of a ceiling on the calculated channels' forward rate per second at 200, 300 and 400 °C": {"ωB97M-V": [-48.3, -38.7, -32.0], "PBE0-D3(BJ)": [-49.1, -39.4, -32.5], "r²SCAN-D4": [-51.4, -41.2, -34.1], "ωB97M(2)": [-47.9, -38.4, -31.7], "CCSD(T)": [-45.8, -36.6, -30.2]}}}}, "simulated_growth": {"about": "Simulated every 25 °C. Growth is the metal's atoms a nm² in the last cycle, and counts from 0.15. It's unlimited, as in chemical vapour deposition, if it's over 30 or if a dose of the precursor by itself still deposits over a quarter as much after 200 to 1,900 s of it, on the shared steps, which lack any traps or routes that this cycle's add. That deposit may then still be changing, by tenfold or more. What one reactant deposits otherwise is named at about that share, and etching is a net loss of the metal. Such rates assume an endless supply of gas. Self-limited growth needn't be saturated, since the cycle may clear the residues that stop a reactant by itself. A window is where growth is self-limited, the metal's share of the deposit is within 9 at.% of the film's, the precursor doesn't go on depositing with its residues, and no foreign solid is named. One is named only if it's favoured at the end of every dose (in unlimited growth, of the precursor's), among the elements and the incomplete set of compounds, nearly all binary, that were calculated. The face also has to hold over one atom a nm² of each of its foreign elements, even if only in whole ligands, so a solid may be favoured within a window too. Of several, the one that gains most for each of its atoms is named, though another may be more stable. Where the cycles swing, and no solid passes that test in all of them, one that passes it in over half of them is named. Wherever growth passed those tests as self-limited, up to five cycles were also run with the precursor's dose 100 times as long, and likewise with that of any co-reactant with Al or Zn. The precursor's part of a deposit is its metal, and that co-reactant's is all the rest. Unless that part was then under 4.5 atoms a nm², or under 7.5 times the usual growth, whole runs followed with the dose 10 and 100 times as long, and one that swings gives its mean. A rise from one length to the next is steep if each usual dose's length adds over 0.15 atoms a nm², and over a quarter of the usual growth. Growth doesn't count as self-limited where that part passes 45 atoms a nm² (80 for the precursor on a metal, with a co-reactant of Si or B, or with one of Al or Zn where the precursor alone deposits under 0.15) with or after a steep rise, even if it then levels off. Where the hundredfold dose gave under 45, but over 13.5 and over 22.5 times the usual growth, a dose 1,000 times as long was run too, which counts only if its own rise is steep. All those runs start from the clean face, which a longer dose can poison sooner, so a rise can be missed. The amounts are given up to 400 °C, and not for the further runs. All four functionals put every checked deposition from a halide, a carbonyl or RuO4 too far uphill, by about half of its enthalpy's mean size, so a lack of growth, or etching, may be false even where they agree.", "doubt": "Its outcome depends on steps whose tops weren't found. The precursor's carbon has no sink in the model's main runs, so any that stays shuts the face, and limits the growth by assumption. A lack of deposition by the precursor alone, or a window's upper end, is therefore no sign that it's stable. In the other limit, if its carbon can also become graphite with no barrier, which may be too easy, the precursor alone first goes on depositing at 225 °C in rev-vdW-DF2. Only bare C atoms and chains become graphite, so any other fragments can jam the face, and delay that by over 100 K. IrO2 or IrO3 leaves as fast as its vapour pressure in the model allows at 325 to 650 °C in rev-vdW-DF2; 500 to 650 °C in r²SCAN+rVV10; 350 to 650 °C in optB88-vdW. That rate is an upper bound, and the pressure can be several powers of ten off, so any etching, onset or end of growth there is unsure. At 50 °C in optB88-vdW the cycles don't settle, but swing, and their mean is given. Such swings need the model's uniform layer, and may not be real. Up to 400 °C the film is etched as IrO3 in only some functionals (400 °C in rev-vdW-DF2; 50 to 400 °C in RPBE), so that may be their error. At 50 °C that gas's vapour pressure is about 1e-21 Pa in rev-vdW-DF2, 1e-30 Pa in r²SCAN+rVV10, 1e-22 Pa in optB88-vdW and 1e2 Pa in RPBE.", "rev-vdW-DF2": {"outcomes": {"50 °C": "self-limited growth", "75 to 100 °C": "self-limited growth, with solid IrO2 favoured", "125 to 375 °C": "self-limited growth", "400 to 650 °C": "etching"}, "°C": [100, 150, 200, 250, 300, 350, 400], "Ir in a cycle": [1.5, 1.6, 2.1, 2.1, 2.0, 1.6, -4.8], "Ir from the precursor alone, with no sink for its carbon": [0, 0, 0, 0, 0, 0, 0], "Ir from the precursor alone, if its residues can form solids, and its carbon graphite, with no barrier": [0, 0, 0.01, 0, 21, 370], "C left in broken ligands by its first dose": [15, 15, 15, 15, 15, 15, 14]}, "r²SCAN+rVV10": {"outcomes": {"50 °C": "no growth of Ir, with solid C favoured", "75 °C": "self-limited growth", "100 to 150 °C": "self-limited growth, with solid IrO2 favoured", "175 to 550 °C": "self-limited growth", "575 to 650 °C": "etching"}, "°C": [100, 150, 200, 250, 300, 350, 400], "Ir in a cycle": [1.7, 1.9, 2.1, 2.3, 2.2, 2.1, 2.2], "Ir from the precursor alone, with no sink for its carbon": [0, 0, 0, 0, 0, 0, 0], "Ir from the precursor alone, if its residues can form solids, and its carbon graphite, with no barrier": [0, 0, 0.013, 0, 0, 20], "where_the_layer_swings_from_cycle_to_cycle_so_that_the_last_ones'_mean_is_given": "75 °C", "C left in broken ligands by its first dose": [15, 15, 15, 15, 15, 15, 15], "at_50_°C_where_the_cycles_give_no_growth": {"left_on_each_nm2": {"O*": 13, "Ir(cyclo[CCHCHCHCH])(CH2CHCHCH2)*": 1.3, "cyclo[CCCHCH(O)CH]*": 0.75}, "most_limiting_step": "Ir(CH2CHCHCH2)(Cp)* + O* → Ir(CH2CHCHCH2)* + cyclo[CH(O)CHCHCHCH]*, in the dose and purge of Ir(CH2CHCHCH2)Cp. Its barrier on the bare face is 0.32 eV. Made ten times faster both ways, it raises the growth a few cycles later from 0.00013 to 0.0013, the most of 33 tried that pile up no residue. Over the last 20 of 200 more cycles the mean growth is 0.0013 with that haste, and 0.00013 without."}}, "optB88-vdW": {"outcomes": {"50 to 75 °C": "self-limited growth, with solid IrO2 favoured", "100 to 375 °C": "self-limited growth", "400 °C": "no growth of Ir", "425 to 650 °C": "etching"}, "°C": [100, 150, 200, 250, 300, 350, 400], "Ir in a cycle": [2.0, 1.8, 2.0, 2.1, 2.1, 2.0], "Ir from the precursor alone, with no sink for its carbon": [0, 0, 0, 0, 0, 0, 0.063], "Ir from the precursor alone, if its residues can form solids, and its carbon graphite, with no barrier": [0, 0, 0, 1.6, 2.5, 13, 240], "where_the_layer_swings_from_cycle_to_cycle_so_that_the_last_ones'_mean_is_given": "50 °C", "C left in broken ligands by its first dose": [15, 15, 15, 15, 15, 15, 15]}, "RPBE": {"outcomes": {"50 to 650 °C": "etching"}, "°C": [100, 150, 200, 250, 300, 350, 400], "Ir in a cycle": [-20000, -13000000, -12000000, -10000000, -8800000, -7600000, -6500000], "Ir from the precursor alone, with no sink for its carbon": [0, 0, 0, 0, 0, 0, 0], "Ir from the precursor alone, if its residues can form solids, and its carbon graphite, with no barrier": [0, 0, 0, 0, 0, 0, 0], "C left in broken ligands by its first dose": [0, 0, 0, 0.01, 0.024, 0.051, 0.097]}, "rev-vdW-DF2, if every adsorbate crowds every other": {"50 °C": "no growth of Ir, with solid IrO2 favoured", "75 °C": "no growth of Ir, with solid C favoured", "100 °C": "no growth of Ir, with solid IrO2 favoured", "125 to 150 °C": "no growth of Ir, with solid C favoured", "175 to 250 °C": "self-limited growth, with solid C favoured", "275 to 375 °C": "self-limited growth", "400 to 650 °C": "etching"}}, "one_simulated_cycle": {"about": "Cycle 3 of rev-vdW-DF2's simulation at 250 °C, on each nm². Only the largest amounts are given.", "doses": [{"dose": "Ir(CH2CHCHCH2)Cp", "gases_given_off_less_taken_up": {"H2O(g)": 5.6, "CO2(g)": 3.3, "Ir(CH2CHCHCH2)Cp(g)": -2.1, "H2(g)": 2.0, "CO(g)": 1.3}, "left_after_its_purge": {"CHCCHC*": 1.8, "CHC*": 1.8, "CHCHCCHC*": 0.34, "CHCHCCHCH*": 0.26}}, {"dose": "O2", "gases_given_off_less_taken_up": {"O2(g)": -23, "CO2(g)": 14, "H2O(g)": 3.8}, "left_after_its_purge": {"O*": 13}}]}, "simulated_window_up_to_400_°C": {"rev-vdW-DF2": "50 and 125 to 375 °C", "r²SCAN+rVV10": "75 and 175 to 400 °C", "optB88-vdW": "100 to 375 °C", "RPBE": "none", "agreement": "The functionals disagree on whether there is one.", "rev-vdW-DF2, if every adsorbate crowds every other": "275 to 375 °C", "rev-vdW-DF2, if the steps whose tops weren't found have no barrier": "75 to 375 °C", "what the precursor's own deposition leaves of each window if its carbon can also become graphite with no barrier": {"rev-vdW-DF2": "50 and 125 to 250 °C", "r²SCAN+rVV10": "75 and 175 to 300 °C", "optB88-vdW": "100 to 225 °C"}, "caveat": "Within rev-vdW-DF2's window, a long dose of the precursor by itself favours solid C. It might go on decomposing on that solid, which the model can't show, so a real window may end far lower.", "solids_within_a_cycle": "At 250 °C rev-vdW-DF2 favours solid C after Ir(CH2CHCHCH2)Cp, by 0.91 eV an atom; and IrO2 after O2, by 0.47 eV an atom. The model keeps such atoms on top, for another dose to remove, so a real film may be less pure, or that solid.", "self-limited growth, without the window's other conditions": {"rev-vdW-DF2": "50 to 375 °C", "r²SCAN+rVV10": "75 to 400 °C", "optB88-vdW": "50 to 375 °C", "RPBE": "none"}}}